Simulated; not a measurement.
{"material": "amorphous Hf₂Si₂O₅N₂", "defect": "Zr in place of Hf", "method": "These results are calculated by density functional theory, in the hybrid HSE06 unless a key names another functional. The film is modelled by 6 periodic cells, with no surface, which were chosen from 12 for a low energy, a wide gap and few dangling bonds. First the learned potential PET-MAD-S 1.6 quenched them from the melt at about 70 K/ps, with springs to keep hot anions from pairing. r²SCAN then aged each by keeping whichever of over 100 local disturbances lowered it, and r²SCAN+rVV10 relaxed it to zero stress. Plain r²SCAN then relaxed its atoms once more. Each site is a random Hf atom of a cell. The film only relaxes about the defect, and isn't melted or annealed with it, so an impurity that was there during growth may be bonded otherwise. Our plane-wave PAW DFT code relaxed each charge at fixed volume and spin, first in r²SCAN (500 eV) from distorted starts and from the neighbouring charges' structures, and then in HSE06 (450 eV) from the best of those, at Γ. Spin–orbit coupling and zero-point motion are left out. Charged cells have Kumagai and Oba's correction, and vertical levels that of Gake et al., both in our own code, with the film's dielectric constants from perturbation theory in r²SCAN, at Γ in one to three of its cells.", "known_error": "In our tests, mostly on vacancies, H and main-group guests in oxides and nitrides, a site's thermodynamic level in HSE06 moved by 0.05 eV in VASP at the same structures (root mean square), by 0.2 in a cell four times as large, and by 0.2 with 60% more starts, which moved a mean of six sites by 0.1. Most hardly moved, and a few by 1 eV or more. Those starts moved HSE06's vertical levels by 0.4 eV, and formation energies in both HSE06 and r²SCAN by 0.2, apart from two sites in Si₃N₄. Where we compared them, HSE06's gaps of such cells lay from about 1.5 eV under measured ones (SiO₂ and AlN) to about 1 over (Nb₂O₅), so whether a level near an edge is in a real film's gap isn't settled.", "check_against_measurements": "We found no measured level of an identified defect in an amorphous nitride. In HSE06, eleven vertical levels in amorphous oxides were 0.9 eV from measured absorption, photoemission and detrapping energies (root mean square), which misses our bar of 0.6, though an absorption also has the attraction that these leave out. The error in a change was 1.2 eV, against 2.1 for predicting none. HSE06's thermodynamic levels in two silicate glasses failed against redox potentials in melts: under 80% of pairs were in order, and changes were worse than predicting none. A melt compensates each charge and these cells don't, and the errors follow the defect's charge, by about 1 eV for each unit.", "definitions": "A level is the Fermi level at which two relaxed charges are equal in energy, whatever barrier lies between them. A vertical level keeps the atoms of its first charge, and has no attraction between electron and hole. Each method's edges are its own highest filled and lowest empty levels of the same cell with nothing added. They can be tail states, and they and the film's own traps can lie on the miscoordinated atoms that a fast quench leaves. U is the level at which a charge gains an electron less that at which it loses one. It is given only at sites where every carrier is on or beside the defect, and the spin on the Zr changes in both steps with no bond between anions made or broken, so its mean needn't be the difference of the mean levels. A carrier counts as spread if under about half of it lies in a sphere of 15 atoms' volume. So small a cell can't hold a shallow, hydrogen-like state. A state with no unpaired electron is spin-restricted. Each method has its own state of each charge, which is the lowest that it found, except that one with a spread carrier has to be 0.7 eV lower to count, and one with a carrier trapped elsewhere 0.5 eV. Charges that weren't tried can be lower, as the film itself can trap further carriers. A bond is any contact within 0.45 Å of the covalent radii's sum that no third atom bridges at over 80°. Formation energies have the Fermi level at the method's own valence edge, and exchange atoms with ω-Zr and hcp Hf. They leave out what the glass itself gained, where undoing the defect shows a gain. If the Zr held all the change, its formal valence would be the charge plus 4. An atom's spin or share is that in its Voronoi cell.", "charges_tried": ["+1", "0", "−1"], "site": "1 of 6", "place_angstrom": [4.26, 0.03, 8.98], "bonds_of_the_Hf_that_was_there_in_r2scan": "N at 2.01, O at 2.03, N at 2.03, O at 2.15, N at 2.37, O at 2.78, N at 2.88 Å", "the_host_cells_atoms_by_number_of_bonds_in_r2scan": {"Hf": {"5": 2, "6": 12, "7": 4, "8": 2}, "N": {"3": 13, "4": 7}, "O": {"2": 14, "3": 32, "4": 4}, "Si": {"4": 19, "5": 1}}, "structure_before_relaxing_made_from_the_r2scan_host": {"lattice_angstrom": [[10.863, -0.011, -0.057], [-0.015, 11.334, -0.1], [-0.055, -0.101, 10.907]], "positions_angstrom": {"Hf1": [5.56, 5.99, 1.09], "Hf2": [10.49, 3.2, 0.88], "Hf3": [9.52, 10.22, 4.13], "Hf4": [1.74, 9.05, 3.22], "Hf5": [0.62, 1.36, 3.34], "Hf6": [0.44, 8.53, 8.6], "Hf7": [5.23, 2.88, 7.37], "Hf8": [8.93, 10.75, 7.78], "Hf9": [5.59, 2.89, 0.11], "Hf10": [8.07, 7.49, 9.51], "Hf11": [2.62, 6.98, -0.05], "Hf12": [9.38, 11.02, 0.49], "Hf13": [0.85, 6.94, 5.87], "Hf14": [10.67, 5.39, 9.51], "Hf15": [6.47, 11.1, 5.69], "Hf16": [3.27, 2.99, 2.27], "Hf17": [4.59, 8.29, 8.82], "Hf18": [2.56, 3.46, 9.36], "Hf19": [7.2, 9.18, 2.26], "N20": [7.0, 2.75, 9.11], "N21": [5.1, 4.14, 2.03], "N22": [2.23, 5.58, 9.17], "N23": [4.67, 9.85, 10.13], "N24": [9.68, 6.85, 2.06], "N25": [2.04, 5.26, 6.29], "N26": [10.22, 7.36, 10.27], "N27": [6.91, 11.38, 7.78], "N28": [9.02, 3.53, 5.25], "N29": [5.99, 0.71, 10.44], "N30": [1.25, 2.93, 7.61], "N31": [9.37, 4.76, 0.18], "N32": [6.93, 4.03, 6.92], "N33": [4.03, 9.88, 7.51], "N34": [10.29, 5.86, 4.64], "N35": [5.71, 10.43, 1.79], "N36": [9.92, 0.91, 4.51], "N37": [3.99, 7.01, 7.16], "N38": [10.77, 8.49, 4.27], "N39": [1.44, 8.73, 6.78], "O40": [5.97, 8.06, 5.44], "O41": [4.52, 6.98, 10.51], "O42": [7.49, 5.12, 2.25], "O43": [2.63, 1.54, 3.88], "O44": [8.59, 0.45, 9.8], "O45": [7.48, 9.78, 0.13], "O46": [3.98, 4.35, 7.9], "O47": [4.36, 6.35, 4.48], "O48": [6.58, 3.48, 4.19], "O49": [6.21, 7.43, 2.85], "O50": [7.31, 10.29, 3.91], "O51": [8.21, 5.63, 8.79], "O52": [10.8, 1.52, 9.41], "O53": [7.52, 6.92, 0.5], "O54": [7.28, 5.79, 4.95], "O55": [7.12, 2.6, 1.53], "O56": [4.32, 2.18, 9.01], "O57": [5.87, 4.69, 10.51], "O58": [2.36, 0.46, 9.53], "O59": [0.76, 3.68, 10.27], "O60": [2.21, 8.35, 9.6], "O61": [2.5, 11.21, 5.72], "O62": [3.27, 2.7, 5.91], "O63": [0.99, 5.91, 0.66], "O64": [4.84, 1.06, 6.47], "O65": [6.5, 8.06, 8.6], "O66": [8.31, 7.91, 4.08], "O67": [3.19, 10.23, 2.58], "O68": [10.83, 6.69, 7.71], "O69": [9.93, 1.3, 1.49], "O70": [3.46, 3.32, 0.24], "O71": [1.38, 2.49, 1.76], "O72": [0.21, 10.65, 8.16], "O73": [9.12, 9.87, 2.11], "O74": [4.37, 1.33, 1.89], "O75": [9.16, 8.94, 8.51], "O76": [7.44, 1.4, 5.53], "O77": [3.6, 6.52, 1.88], "O78": [3.47, 8.83, 5.09], "O79": [0.75, 3.29, 4.92], "O80": [4.76, 11.59, 4.2], "O81": [8.56, 10.22, 5.97], "O82": [10.22, 3.71, 2.81], "O83": [2.68, 4.52, 3.42], "O84": [9.56, 3.7, 8.35], "O85": [0.22, 10.55, 10.66], "O86": [1.2, 8.28, 1.44], "O87": [1.98, 7.05, 3.89], "O88": [0.59, 10.74, 3.11], "O89": [9.6, 1.49, 7.09], "Si90": [9.81, 7.2, 3.74], "Si91": [3.15, 6.04, 3.4], "Si92": [1.84, 3.57, 6.14], "Si93": [4.4, 7.53, 5.61], "Si94": [0.8, 0.15, 9.53], "Si95": [2.78, 9.71, 6.39], "Si96": [9.0, 1.84, 5.51], "Si97": [4.45, 11.24, 2.57], "Si98": [10.89, 7.21, 0.93], "Si99": [6.84, 7.2, 4.36], "Si100": [6.62, 3.7, 2.58], "Si101": [10.59, 2.44, 8.05], "Si102": [8.58, 5.79, 1.21], "Si103": [3.05, 5.69, 7.61], "Si104": [5.96, 10.59, 0.13], "Si105": [7.14, 1.05, 9.25], "Si106": [7.87, 4.06, 8.36], "Si107": [10.3, 4.21, 4.35], "Si108": [3.53, 1.07, 5.26], "Si109": [7.45, 4.24, 5.35], "Zr110": [4.26, 0.03, 8.98]}}, "gap_in_hse06_ev": 4.63, "gap_in_r2scan_ev": 3.72, "levels": [{"charges": "+1/0", "above_valence_edge_in_hse06_ev": 0.77, "below_conduction_edge_in_hse06_ev": 3.87, "above_valence_edge_in_r2scan_ev": -0.15, "notes_on_hse06": ["Here a carrier lies mainly on the film's atoms beyond the defect's first neighbours at charge +1, in a trap that the film has anyway or that the defect made."]}, {"charges": "0/−1", "above_valence_edge_in_hse06_ev": 4.04, "below_conduction_edge_in_hse06_ev": 0.6, "above_valence_edge_in_r2scan_ev": 3.36}], "vertical_levels": [{"from_charge": "−1", "to_charge": "0", "above_valence_edge_in_hse06_ev": 2.88, "below_conduction_edge_in_hse06_ev": 1.76}], "states_in_hse06": [{"charge": "+1", "unpaired_electrons": 1, "carriers": "some trapped elsewhere in the film", "lowest_of_the_charges_tried_at_fermi_levels": "below 0.77 eV", "formation_energy_in_r2scan_ev": 0.23, "correction_included_in_hse06_ev": 0.06, "bonds_of_the_added_Zr": "N at 2.01, O at 2.05, N at 2.06, O at 2.17, N at 2.35, O at 2.73, N at 2.76 Å", "atoms_with_most_spin": [{"atom": "N39", "spin": 0.81, "from_the_added_atom_angstrom": 4.3, "bonds": "Si at 1.75, Hf at 2.22, Hf at 2.27 Å"}, {"atom": "N37", "spin": 0.1, "from_the_added_atom_angstrom": 4.6, "bonds": "Si at 1.70, Si at 1.70, Hf at 2.21 Å"}], "other_minima": [{"uncorrected_energy_over_this_in_hse06_ev": 0.5, "unpaired_electrons": 1, "carriers": "on or beside the defect"}], "unpaired_electrons_tried_in_either_method": [1], "starts": {"HSE06": 4, "r²SCAN": 8}, "largest_force_ev_per_angstrom": 0.032, "relaxed_positions_of_atoms_that_moved_over_0.15_angstrom": {"N33": [4.22, 9.87, 7.41], "N37": [3.78, 7.09, 7.12], "O85": [0.2, 10.46, 10.52], "Si95": [2.94, 9.76, 6.35]}}, {"charge": "0", "unpaired_electrons": 0, "lowest_of_the_charges_tried_at_fermi_levels": "above 0.77 eV and below 4.04 eV", "formation_energy_in_r2scan_ev": 0.08, "bonds_of_the_added_Zr": "N at 2.01, N at 2.03, O at 2.05, O at 2.17, N at 2.38, O at 2.79, N at 2.90 Å", "unpaired_electrons_tried_in_either_method": [0], "starts": {"HSE06": 1, "r²SCAN": 7}, "largest_force_ev_per_angstrom": 0.021}, {"charge": "−1", "unpaired_electrons": 1, "carriers": "on or beside the defect", "lowest_of_the_charges_tried_at_fermi_levels": "above 4.04 eV", "formation_energy_in_r2scan_ev": 3.44, "correction_included_in_hse06_ev": 0.23, "bonds_of_the_added_Zr": "N at 2.06, N at 2.11, O at 2.13, O at 2.19, N at 2.38, O at 2.54, N at 2.70 Å", "atoms_with_most_spin": [{"atom": "Hf7", "spin": 0.32, "from_the_added_atom_angstrom": 3.1, "bonds": "O at 2.06, O at 2.08, O at 2.10, N at 2.12, N at 2.34, O at 2.68 Å"}, {"atom": "Zr110", "spin": 0.24}], "unpaired_electrons_tried_in_either_method": [1], "starts": {"HSE06": 1, "r²SCAN": 6}, "largest_force_ev_per_angstrom": 0.013, "relaxed_positions_of_atoms_that_moved_over_0.15_angstrom": {"Hf7": [5.34, 2.79, 7.51], "O56": [4.27, 2.28, 9.19], "Zr110": [4.42, 0.11, 8.85]}}]}